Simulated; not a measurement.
{"formula": "PtC4N2H16Cl6", "space_group": "Immm", "property": "relaxed structure and formation energy", "method": {"name": "r²SCAN+rVV10", "program": "dft", "known_error": "On molecular and organic crystals with hydrogen in our tests, none with a Hubbard U, it put 14 formation energies 0.1 eV per atom below their measured enthalpies, and made volumes 5% too small, on average. Its competing phases and elements may have used any of our builds. Put on one zero, their energies agreed within 0.13 meV per atom in nine of ten, but about one magnetic run in fifty ended in another state."}, "notes": ["A learned potential took the relaxation's first steps, and DFT finished it. No distortion of lower symmetry was looked for, except any that an order of spins or orbitals brings, so the crystal may be unstable against one.", "The values with spin–orbit coupling rest on a further run, with no atom moved. All the others leave it out.", "The hull is built from a list of measured and predicted phases of these elements, in the same method. Most of those were relaxed by a learned potential and then loosely by DFT, which in a few left the potential's cell as it was.", "In our tests the cohesive energies of 22 transition metals missed by 0.4 eV per atom on average, and a compound carries its elements' errors in proportion.", "The formation energy leaves out zero-point energy, which matters with so much hydrogen, and in our tests those of compounds rich in N–H bonds lay 0.06 to 0.19 eV per atom below their measured enthalpies.", "The cohesive energy is relative to free atoms, and not to free molecules.", "An organic compound can lie far above the hull and still keep, since its bonds change only over high barriers.", "A label such as H1 counts that element's sites, in the structure's order.", "The formation energy is relative to N₂ molecules, H₂ molecules, fcc Pt, graphite and Cl₂ molecules.", "Another structure of this formula may hold other molecules, as an isomer does, and then isn't a form of the same compound.", "In a crystal of molecules, the gap in r²SCAN+rVV10 was typically 35 to 45% narrower than by G₀W₀ in our tests.", "With spin–orbit coupling a gap in r²SCAN+rVV10 is usually too narrow, so it needn't be nearer the real one than the gap without."], "structure": {"cell": {"a": 6.924, "b": 9.946, "c": 11.095}, "sites": [["N", "4i", 0, 0, 0.2072], ["H", "8l", 0, 0.2111, 0.2209], ["H", "8m", 0.1179, 0, 0.1511], ["H", "16o", 0.1289, 0.1255, 0.3364], ["Pt", "2b", 0, 0.5, 0.5], ["C", "8l", 0, 0.1245, 0.2806], ["Cl", "4j", 0.5, 0, 0.2109], ["Cl", "8n", 0.2597, 0.1644, 0]], "relaxed_in": "r²SCAN+rVV10", "before_relaxation": {"source": "a calculated one from the Materials Project", "space_group": "Immm", "cell": {"a": 7.358, "b": 10.423, "c": 11.742}, "sites": [["N", "4i", 0, 0, 0.2099], ["H", "8l", 0, 0.2026, 0.2213], ["H", "8m", 0.1122, 0, 0.1564], ["H", "16o", 0.1219, 0.122, 0.3321], ["Pt", "2b", 0, 0.5, 0.5], ["C", "8l", 0, 0.1201, 0.2788], ["Cl", "4j", 0.5, 0, 0.2005], ["Cl", "8n", 0.2703, 0.1569, 0]]}}, "values": {"formation_energy_eV_per_atom": -0.457, "energy_above_hull_meV_per_atom": 74, "cohesive_energy_eV_per_atom": 3.62, "band_gap_eV": 2.44, "gap_is_direct": true, "least_direct_gap_eV": 2.44, "density_g_per_cm3": 2.17, "volume_Å3_per_atom": 13.17, "magnetic_order": "none", "formation_energy_with_spin_orbit_eV_per_atom": -0.459, "band_gap_with_spin_orbit_eV": 2.3, "least_direct_gap_with_spin_orbit_eV": 2.31, "dimensions_of_bonding": 0, "is_polar": false, "nearest_neighbours_Å": {"N–H": 1.03, "H–C": 1.09, "Pt–Cl": 2.33}, "neighbours": {"N": "2 H at 1.03 Å (105° apart) and 2 C at 1.48 Å (C–N–C 113°)", "H1 and H3": "1 C at 1.09 Å", "H2": "1 N at 1.03 Å, facing 2 Cl at 2.54 Å (N–H···Cl 135°)", "Pt": "6 Cl (4 at 2.33 and 2 at 2.34 Å) [PtCl₆ octahedron]", "C": "3 H at 1.09 Å and 1 N at 1.48 Å", "Cl1 and Cl2": "1 Pt at 2.33 to 2.34 Å"}, "lowest_mixture_of_other_formulas": [{"formula": "(NH4)2PtCl6", "space_group": "P2_1/c", "share_of_atoms": 0.586, "formation_energy_eV_per_atom": -0.754, "structure_is_by_analogy": true}, {"formula": "CH4", "space_group": "I-43m", "share_of_atoms": 0.345, "formation_energy_eV_per_atom": -0.258, "structure_is_from": "the Materials Project"}, {"formula": "C", "share_of_atoms": 0.069}], "energy_above_that_mixture_meV_per_atom": 74}, "notes_on_the_results": {"notes": ["The strongest bonds, judged by their lengths, form separate C₂H₈N and PtCl₆ groups, and the shortest contact between those is H–Cl at 2.54 Å. Between atoms other than H it is N–Cl at 3.35 Å.", "Another structure of this formula, one from the Materials Project in space group C2/m, lies 1 meV per atom below the crystal, which counts as a tie, and its volume is about 2% smaller.", "No moments survive from a start with parallel spins.", "The band gap is direct, at the zone-boundary point k = (0.5, 0.5, 0). The valence bands are as high at the zone-boundary point k = (0.5, 0, 0.5), to within 0.01 eV. Here k is in the reciprocal axes of the conventional cell."]}, "run_times": {"relaxation_and_ground_state": ["r²SCAN+rVV10 single point, 2 runs (29 atoms): 7 s (3×3×3 k-mesh) and 15 s (24 k-points, spin-polarised) on 4 vCPUs (Intel Xeon 6975P-C).", "r²SCAN+rVV10 relaxation (29 atoms, 24 k-points, 12 steps): 23 s on 4 vCPUs (Intel Xeon 6975P-C).", "r²SCAN+rVV10 relaxation (29 atoms, 96 k-points, 2 steps): 26 s on 16 vCPUs (Intel Xeon).", "r²SCAN+rVV10 single point with band energies, 2 runs (29 atoms, 24 k-points): 31 s (bands at 46 k-points) and 34 s (bands at 20 k-points) on 4 vCPUs (Intel Xeon).", "r²SCAN+rVV10+SOC single point with band energies (29 atoms, 3×3×3 k-mesh, bands at 8 k-points): 25 s on 4 vCPUs (Intel Xeon 6975P-C).", "r²SCAN+rVV10+SOC single point with band energies (29 atoms, 3×3×3 k-mesh, with a search for the band edges over many further k-points): 3 s on one H100 GPU.", "Together these used 16 vCPU-minutes and 3 s of an H100."]}}